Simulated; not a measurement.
{"formula": "Li4MnRhO6", "space_group": "C2", "property": "effective masses", "method": {"name": "r²SCAN+U without spin–orbit coupling or phonons, as the bare bands' conductivity masses, averaged over each edge's carriers at 300 K", "program": "The DFT code and BoltzTraP2 26.3.1"}, "notes": ["A carrier's mass is the harmonic mean over directions.", "The distance to the next band is the least at one k-point, among the states within 0.1 eV of the edge.", "The moments are held in their order, which a real crystal may have lost at 300 K. Another order, even of nearly the same energy, can halve or double a heavy mass.", "These masses can depend strongly on the U, and with the same U two codes differed by a quarter in one of our tests. Real carriers in such a crystal may hop as small polarons, which are left out.", "The remaining notes are on the crystal's structure and ground state.", "r²SCAN+U can choose the wrong magnetic order, or give one to a crystal that really has none."], "caution": "Some of these results are doubtful; see the notes after them.", "values": {"electron_mass_mₑ": 6.4, "electron_masses_by_direction_mₑ": {"along b": 3.7, "at 5° from the normal to the bc plane": 7.2, "at 5° from c": 18}, "electron_density_of_states_mass_mₑ": 5.3, "effective_density_of_conduction_states_at_300_K_per_cm3": 3.1e+20, "distance_to_the_next_conduction_band_of_its_spin_eV": 1.62, "hole_mass_mₑ": 3.5, "hole_masses_by_direction_mₑ": {"at 5° from [10−1]": 2.7, "at 5° from [101]": 3.4, "along b": 5.4}, "hole_density_of_states_mass_mₑ": 3.2, "effective_density_of_valence_states_at_300_K_per_cm3": 1.5e+20, "distance_to_the_next_valence_band_of_its_spin_eV": 0.18}, "structure": {"cell": {"a": 5.046, "b": 8.628, "c": 5.046, "beta": 110.08}, "sites": [["Li", "2a", 0, 0, 0], ["Li", "2a", 0, 0.3204, 0], ["Li", "2a", 0, 0.6662, 0], ["Li", "2b", 0, 0.1677, 0.5], ["Mn", "2b", 0, 0.4957, 0.5], ["Rh", "2b", 0, 0.8335, 0.5], ["O", "4c", 0.2264, 0.6579, 0.7297], ["O", "4c", 0.2375, 0.4885, 0.2738], ["O", "4c", 0.2403, 0.343, 0.7326]], "relaxed_in": "r²SCAN+U (U = 1.7 eV on Mn)", "starting_structure": "a calculated one from the Open Quantum Materials Database"}, "ground_state": {"method": "r²SCAN+U", "program": "dft", "energy_above_hull_meV_per_atom": 12, "magnetic_order": "antiferromagnetic"}, "notes_on_the_results": {"notes": ["The gap of these bands, 0.25 eV, is well under HSE06's, 1.70, but HSE06 can overstate the gaps of such compounds, so either may be the nearer.", "The real crystal may be a metal, without these band edges.", "The magnetic cell is twice as large as the crystal's primitive cell. That folds the bands, so the next band can be the same one, brought from another wavevector.", "The remaining notes are on the crystal's structure and ground state.", "The crystal has moments on Rh, which has no U, and in our tests on such compounds so narrow a gap in r²SCAN+U was typically a seventh of HSE06's.", "The ground state leaves out spin–orbit coupling, which is strong on Rh, and can change or remove the moments, and with them the order and any gap."], "on_the_method": {"known_error": "We have no test on magnets or on bands as narrow as its electrons' and holes', whose masses depend strongly on the functional and the U, and whose real carriers often hop as small polarons."}}, "run_times": {"this_property": ["r²SCAN+U single point with band energies, 4 runs (24 atoms, 500 k-points, spin-polarised): from 63 s (bands at 320 k-points) to 75 s (bands at 256 k-points) on 16 vCPUs, summing to 4.6 min.", "BoltzTraP2, band interpolation and Boltzmann transport (24 atoms, 10 bands, 310 irreducible k-points): 7 s on 4 vCPUs (AMD EPYC).", "Together these used 74 vCPU-minutes."]}}